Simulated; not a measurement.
{"formula": "Ta3Ga", "space_group": "I-4", "property": "Bader charges", "method": {"name": "r²SCAN, with Bader's analysis of the density", "program": "our DFT code", "known_error": "In our tests on over 100 crystals, our DFT code's and VASP's mean charges of an element differed by 0.01 e in the median, and by about 0.3 e at most, in perchlorates, where our DFT code's match a calculation with all the electrons."}, "notes": ["Sites are numbered by element in the order of the structure's list, and are given only where an element's atoms differ by 0.05 e or more.", "A Bader charge is not an oxidation state: in a salt it's usually smaller, and in an alloy it also counts how the atoms share the space.", "Our own script averages the atoms' charges, and gives any maximum of the density on a bond between two like atoms of a non-metal or metalloid to those atoms.", "Electrons between the atoms, as in an electride, count as an atom's unless the density has a maximum there.", "The values leave out spin–orbit coupling."], "structure": {"cell": {"a": 10.358, "c": 5.184}, "sites": [["Ta", "8g", 0.0169, 0.1445, 0.2318], ["Ta", "8g", 0.0826, 0.602, 0.0269], ["Ta", "8g", 0.19, 0.7134, 0.4907], ["Ga", "8g", 0.028, 0.2091, 0.727]], "relaxed_in": "r²SCAN", "starting_structure": "a calculated one from the Alexandria database"}, "values": {"mean_charges_e": {"Ta": 0.43, "Ga": -1.3}, "charges_of_unlike_sites_e": {"Ta1": 0.59, "Ta2": 0.38, "Ta3": 0.33}, "mean_basin_volumes_Å3": {"Ta": 17.4, "Ga": 17.3}}, "ground_state": {"method": "r²SCAN", "program": "our DFT code", "energy_above_hull_meV_per_atom": 54, "magnetic_order": "none"}, "run_times": {"this_property": ["Our DFT code, r²SCAN single point with Bader charges (16 atoms, 320 k-points): 87 s on 16 vCPUs (Intel Xeon)."]}}